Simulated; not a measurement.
{"formula": "NaHgIn", "space_group": "P-6m2", "property": "relaxed structure and formation energy", "method": {"name": "r²SCAN", "program": "our DFT code", "known_error": "On alloys and other crystals with few anions or none in our tests, it missed measured formation enthalpies by 0.05 eV per atom and volumes by 1.5% on average. Its competing phases and elements may have used any of our builds. Put on one zero, their energies agreed within 0.13 meV per atom in nine of ten, but about one magnetic run in fifty ended in another state."}, "notes": ["A learned potential took the relaxation's first steps, and DFT finished it. No distortion of lower symmetry was looked for, except any that an order of spins or orbitals brings, so the crystal may be unstable against one.", "The values with spin–orbit coupling rest on a further run, with no atom moved. All the others leave it out. In our tests on six compounds, our DFT code and VASP differed by 0.01 eV per atom on average in the coupling's effect on the formation energy.", "The hull is built from a list of measured and predicted phases of these elements, in the same method. Most of those were relaxed by a learned potential and then loosely by DFT, which in a few left the potential's cell as it was.", "The states at the Fermi level are averaged over about 0.1 eV.", "Our list of phases has no other structure of this formula, so none was compared."], "values": {"formation_energy_eV_per_atom": -0.26, "energy_above_hull_meV_per_atom": 0, "cohesive_energy_eV_per_atom": 1.57, "band_gap_eV": 0.0, "states_at_fermi_level_per_eV_per_atom": 0.28, "unenhanced_sommerfeld_coefficient_mJ_per_K2_per_mol_of_atoms": 0.67, "density_g_per_cm3": 7.54, "volume_Å3_per_atom": 24.85, "magnetic_order": "none", "formation_energy_with_spin_orbit_eV_per_atom": -0.287, "band_gap_with_spin_orbit_eV": 0.0, "states_at_fermi_level_with_spin_orbit_per_eV_per_atom": 0.3, "dimensions_of_bonding": 3, "is_polar": false, "nearest_neighbours_Å": {"Hg–In": 2.9, "Na–Hg": 3.36}, "neighbours": {"Na": "6 Hg at 3.36 Å, 6 In at 3.36 Å and 2 Na at 3.42 Å", "Hg": "3 In at 2.90 Å, 6 Na at 3.36 Å and 2 Hg at 3.42 Å", "In": "3 Hg at 2.90 Å, 6 Na at 3.36 Å and 2 In at 3.42 Å"}, "lowest_mixture_of_other_formulas": [{"formula": "Na2Hg3In", "space_group": "Imm2", "share_of_atoms": 0.667, "formation_energy_eV_per_atom": -0.263, "structure_is_by_analogy": true}, {"formula": "NaIn2", "space_group": "Imma", "share_of_atoms": 0.333, "formation_energy_eV_per_atom": -0.238, "structure_is_from": "Alexandria"}], "energy_above_that_mixture_meV_per_atom": -6}, "structure": {"cell": {"a": 5.018, "c": 3.419}, "sites": [["Na", "1a", 0, 0, 0], ["Hg", "1d", "1/3", "2/3", 0.5], ["In", "1f", "2/3", "1/3", 0.5]], "relaxed_in": "r²SCAN", "before_relaxation": {"source": "a calculated one from the Open Quantum Materials Database", "space_group": "P-6m2", "cell": {"a": 5.095, "c": 3.444}, "sites": [["Na", "1a", 0, 0, 0], ["Hg", "1d", "1/3", "2/3", 0.5], ["In", "1f", "2/3", "1/3", 0.5]]}}, "notes_on_the_results": {"notes": ["The formation energy is relative to bcc Na, solid Hg and tetragonal In.", "The relaxed crystal is itself among the listed phases, one from OQMD.", "No lower state came from starting with parallel spins."]}, "run_times": {"relaxation_and_ground_state": ["The learned potential PET-MAD, first guess at the structure, which DFT may not use (3 atoms): 9 s on 4 vCPUs (AMD EPYC).", "Our DFT code, r²SCAN single point, 4 runs (3 atoms): from 8 s (175 k-points, spin-polarised) to 13 s (490 k-points, spin-polarised, light settings) on 4 vCPUs (Intel Xeon), summing to 42 s.", "Our DFT code, r²SCAN relaxation (3 atoms, 704 k-points, 5 steps): 15 s on 4 vCPUs (Intel Xeon).", "Our DFT code, r²SCAN relaxation (3 atoms, 3,211 k-points, 5 steps): 16 s on 16 vCPUs (Intel Xeon).", "Our DFT code, r²SCAN single point with band energies (3 atoms, 768 k-points, bands at 234 k-points): 14 s on 4 vCPUs (Intel Xeon).", "Our DFT code, r²SCAN single point with density of states (3 atoms, 2,448 k-points): 25 s on 4 vCPUs (Intel Xeon).", "Our DFT code, r²SCAN+SOC single point with density of states (3 atoms, 2,448 k-points): 17 s on 16 vCPUs (Intel Xeon).", "Together these used 16 vCPU-minutes."]}}